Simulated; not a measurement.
{"series": "Loss of PEt3 from MCp(CO)(PEt3) as a neutral molecule, in the gas", "what_changes": "the central atom, M", "about": "These values are gathered from the members' own records, and the series may have further members that aren't given here. A pair of members is compared in the methods that have both. The methods disagree on it if two put it in opposite orders, each by more than any stated margin, and it's otherwise too close to tell if one is within that margin. Signs are counted likewise. A percentage is null where the mean size is within the margin. Agreement between methods doesn't show that they're right.", "quantities": [{"quantity": "the reaction's enthalpy at 298 K, in kJ/mol", "methods_and_checks": ["Single points, in Gaussian bases, on PBE0-D3(BJ) structures, with shared vibrational and spin–orbit terms. CCSD(T) is in a triple-zeta basis, with MP2's correction to quadruple zeta. A member may never have been made. The check that follows covers only the members that are marked as within it. On 25 measured binding enthalpies of neutral ligands (mostly CO on transition metals, and amines and ethers on group 13), ωB97M-V is off by a mean of 13 kJ/mol (12%), and misses the marks that were set beforehand."], "members": [{"member": "CoCp(CO)(PEt3)", "note": "It's within the check. ωB97M-V's reaction energy is 67 kJ/mol below CCSD(T)'s 209 (both electronic), so the main value is unsure. CCSD(T) is unsure for CoCp(CO), whose T1 diagnostic is 0.040. Its own record has more doubts.", "ωB97M-V": 132.3, "PBE0-D3(BJ)": 140.4, "r²SCAN-D4": 185.2, "ωB97M(2)": 322.5, "CCSD(T)": 198.9}, {"member": "RhCp(CO)(PEt3)", "note": "The DFT code warned of RhCp(CO) in r²SCAN-D4 (changed spin), so that method's value is less sure. In ωB97M-V the triplet of RhCp(CO) is only 9 kJ/mol higher, which is too little to be sure of its spin.", "ωB97M-V": 253.4, "PBE0-D3(BJ)": 267.2, "r²SCAN-D4": 270.5, "ωB97M(2)": 279.2, "CCSD(T)": 271.4}, {"member": "IrCp(CO)(PEt3)", "note": "In ωB97M-V the broken-symmetry singlet (a mixture of spins, with ⟨S²⟩ = 0.63 in ωB97M-V) of IrCp(CO) is only 8 kJ/mol higher, which is too little to be sure of its spin.", "ωB97M-V": 308.3, "PBE0-D3(BJ)": 316.9, "r²SCAN-D4": 306.3, "ωB97M(2)": 335.4, "CCSD(T)": 322.8}], "agreement": {"margin": 4.0, "all methods": {"on_each_member's_sign": {"agree": 3, "disagree": 0}, "on_each_pair's_order": {"agree": 2, "disagree": 1}}, "PBE0-D3(BJ) against ωB97M-V": {"on_each_member's_sign": {"agree": 3, "disagree": 0}, "on_each_pair's_order": {"agree": 3, "disagree": 0}, "mean_difference": 10.2, "mean_absolute_difference_as_percent_of_the_mean_size": 4.4, "mean_absolute_difference_in_changes_between_members_as_percent_of_their_mean_size": 3.2}, "r²SCAN-D4 against ωB97M-V": {"on_each_member's_sign": {"agree": 3, "disagree": 0}, "on_each_pair's_order": {"agree": 3, "disagree": 0}, "mean_difference": 22.7, "mean_absolute_difference_as_percent_of_the_mean_size": 10.4, "mean_absolute_difference_in_changes_between_members_as_percent_of_their_mean_size": 31.2}, "ωB97M(2) against ωB97M-V": {"on_each_member's_sign": {"agree": 3, "disagree": 0}, "on_each_pair's_order": {"agree": 2, "disagree": 1}, "mean_difference": 81.0, "mean_absolute_difference_as_percent_of_the_mean_size": 35.0, "mean_absolute_difference_in_changes_between_members_as_percent_of_their_mean_size": 93.4}, "CCSD(T) against ωB97M-V": {"on_each_member's_sign": {"agree": 3, "disagree": 0}, "on_each_pair's_order": {"agree": 3, "disagree": 0}, "mean_difference": 33.0, "mean_absolute_difference_as_percent_of_the_mean_size": 14.3, "mean_absolute_difference_in_changes_between_members_as_percent_of_their_mean_size": 29.6}}}, {"quantity": "the length of the bond that breaks, in Å", "methods_and_checks": ["Relaxed in PBE0-D3(BJ), in the DFT code. On 33 measured gas-phase bond lengths, PBE0-D3(BJ) is off by a mean of 0.009 Å (0.5%), and passes the marks that were set beforehand."], "members": [{"member": "CoCp(CO)(PEt3)", "PBE0-D3(BJ)": 2.121}, {"member": "RhCp(CO)(PEt3)", "PBE0-D3(BJ)": 2.225}, {"member": "IrCp(CO)(PEt3)", "PBE0-D3(BJ)": 2.226}]}]}